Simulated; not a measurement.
{"what": "the O 1s, Ga 2p, Hf 4f and Zn 2p XPS lines at a defect", "defect": "a vacancy of O", "passivant": "H", "place": "0.7 Å into the amorphous InGa₃Zn₂O₈ from interface 2, amorphous InGa₃Zn₂O₈ over amorphous HfO₂", "stack": "amorphous HfO₂ on amorphous InGa₃Zn₂O₈", "series": ["XPS lines: H, at the vacancy that O238 leaves in a stack of amorphous HfO₂ on amorphous InGa₃Zn₂O₈, and in stacks made from the same glass, by the channel's share of In among In and Ga"], "model": "The clean cell has 260 atoms and is 11.0 × 11.0 Å in the plane. It repeats 14 Å of amorphous InGa₃Zn₂O₈ and 12 Å of amorphous HfO₂, with no vacuum. The periodic stack has 14 Å of amorphous InGa₃Zn₂O₈ and 12 Å of amorphous HfO₂, with two abrupt interfaces and no hydrogen. Both glasses were melted and quenched together, with walls to keep their cations from mixing, on the learned potential NEP89, and then annealed on the learned potential PET-MAD, while a restraint kept the layers from polarising along the normal. This one was chosen from 8 that r²SCAN relaxed, by their energies, gaps, built-in fields and odd coordinations. It was quenched as InGaZnO₄, and Ga then replaced half of the In, evenly in depth and on the sites with fewer neighbours. r²SCAN aged it by keeping whichever of 601 local disturbances lowered it, and relaxed its atoms and its period at a fixed area. The glass rearranged on that replacement, with atoms moving by up to 2.3 Å, so a site may have other neighbours than in the InGaZnO₄ stack. It is one model of many possible local structures.", "method": "XPS binding energies by ΔSCF in VASP 6.6.1, with plane waves to 420 eV and PAW potentials, in the screened hybrid HSE06, the meta-GGA r²SCAN and the GGA PBEsol, each self-consistent. A binding energy is the total energy with one core electron taken from one atom, less the ground state's, with the atoms held. The valence electrons relax about the hole. The hole is spherical and has no spin, and the other core electrons are frozen, so there are no multiplets, spin–orbit splittings, satellites or widths. The structures were relaxed beforehand in our DFT code's HSE06. The runs have the one k-point (¼, ¼, ¼). The electron leaves the cell, and the hole's periodic images are removed by this study's own solution of Komsa and Pasquarello's model, with the layers' calculated optical permittivities. That leaves a lone hole at its nearest interface, with the thick layer on each side going on for ever, and with any layer of under 8.5 Å between them as it is. No layer has free carriers. The defect has the lowest form that a search found near its site, from starts that were built by rule or proposed by learned potentials. It's named as it was built, and its bonds show what it became. Only a few of the added and near atoms have a hole. Most near ones were picked for a bond to an added atom or for the largest change of their potential in our DFT code, so they aren't typical. Each charge has the spin that a search for lower electronic states found in our DFT code, and keeps it with the hole. Of the charges that stayed at the defect, those given are up to three that HSE06 has lowest as the Fermi level crosses the upper half of the gap of amorphous InGa₃Zn₂O₈, with the one at its top, and the neutral one of a bare O vacancy. None under −4 was tried, and those over +4 only for some impurities and added protons. The defect's own images are removed by that model too, with static permittivities, and its cell is lined up with the clean stack at the far atoms. The PAW files are Ga_d, H, Hf_sv_GW, In_d, O and Zn. VASP's warning from BRMIX comes once, as a charged cell's run starts from neutral atoms' densities, and is harmless there. Where mixing didn't settle, a run went on by direct minimisation, and any error from FEXCP is that first try's.", "known_errors": "Against measurements, this study's HSE06 values (r²SCAN's at metals) were off on average by 0.32 eV (28.4%) in 55 shifts of atoms at interfaces or defects (with the right sign in 50 of the 51 of 0.3 eV or more), 0.33 eV (12.1%) in 16 shifts between layers (with the right sign in 16 of the 16 of 0.3 eV or more) and 0.42 eV (42% of a typical shift of 1 eV) in 38 lines counted from another element's or from a metal's Fermi level. Our marks are 25% with nine right signs in ten for each of the first two groups, and 0.5 eV for the third. By those, the first misses. Without GeO₂'s values, whose miss led us to change Ge's PAW file, the first group was 0.29 eV (26.6%) off, and the first misses. 49 more measured values have no calculated one. A measured peak's assignment to a bonding is itself often inferred, and some were measured on another shell, as Ga's and Ge's 3d. Of the shifts in the first two groups, O's 12 were 0.50 eV (32.1%) off; Ga's 6 were 0.39 eV (55%) off, too small. As a test of the frozen core, HSE06's shifts between gas molecules were set against all-electron ΔSCF in PySCF: O 1s was, on average over 15 shifts, 0.02 eV (1%) off; Ga 2p was, on average over 2 shifts, 0.08 eV (5%) too large; Hf 4f was, on average over 3 shifts, 0.29 eV (21%) too large; Zn 2p was, on average over 2 shifts, 0.07 eV (5%) too small. In r²SCAN, a cell of twice the area moved six shifts in three clean stacks by up to 0.04 eV (4% of a shift of 1 eV), and a 4 × 4 mesh of k-points by up to 0.01. A shift between two layers includes this model's interface dipole. Its error can only be judged from the band offsets, which have the functional's own error too. Over this study's defects the size checks average 0.02, 0.03 and 0.07 eV at charges 0, ±1 and ±2 (about 9, 3 and 6% of the initial-state changes), though far-reaching forms have none. At ±3 and ±4, where few have one, the correction for the defect's images averages 0.4 eV (25%). No higher charge has one, so those are the least sure. ", "notes": ["With the defect in charge +3, the passivant has left the vacancy's neighbours, and bonds only to O234; H261 lies 3.7 Å from the site of O238, on which it was put; 23 bonds beyond the defect's own atoms have formed or broken, so the changes include a rearrangement of the stack."], "conventions": "A shift is positive where the binding energy is higher, and counts from a layer's mean line in the clean stack: O 1s, Ga 2p and Zn 2p from that of the amorphous InGa₃Zn₂O₈ and O 1s and Hf 4f from that of the amorphous HfO₂. A mean line is that of the layer's regular inner atoms, with their mean initial state and the mean screening of up to three of them. A shift's initial-state part is that of the core's Kohn–Sham level in the ground state, and its final-state part is the rest, which comes from how the hole is screened. Where both layers have an element, each atom's shift counts from the layer in which it lies. No shift between the two layers is given, since this model's interface dipole is probably far from a real stack's. Each binding energy is calculated as a difference from the same line in a gas, and put on an absolute scale by the measured O 1s at 539.9 eV in H₂O (as given in Huang, J. Chem. Theory Comput., 20, 7990, 2024) and Zn 2p₃/₂ at 1029.1 eV in Zn (as given in J. Chem. Phys., 68, 696, 1978). A shift uses no measured value. The valence edge of amorphous InGa₃Zn₂O₈ is its bulk's, at the layer's middle in the clean stack, in each functional's own bands, and a crystal's includes spin–orbit coupling. Its distance from this cell's last filled level is our DFT code's, with r²SCAN's for PBEsol. A measurement from the Fermi level is higher by that level's height over the edge. An IAO charge is an atom's charge in our DFT code's intrinsic atomic orbitals, in HSE06, without the hole. Atoms keep their numbers in the clean stack. A depth counts from the plane that divides two layers, which an interface's own atoms can lie on either side of. Interface 1 is amorphous InGa₃Zn₂O₈ under amorphous HfO₂. Interface 2 is amorphous InGa₃Zn₂O₈ over amorphous HfO₂. Added atoms follow the last. A change is an atom's binding energy with the defect, less its own in the clean stack. Places in Å count from the defect's centre, with z across the layers. In the model of the images the defect is three Gaussian charges of either sign, at that centre and 4 Å above and below it, which add up to its own and are fitted to the far atoms' levels.", "mean_lines_of_the_clean_stack": [{"line": "Ga 2p", "layer": "amorphous InGa₃Zn₂O₈", "inner_atoms": 17, "of_which_a_hole_counts_in_the_mean": 3, "shift_eV": "the zero", "Ga 2p binding energy from the valence edge of amorphous InGa₃Zn₂O₈, less that of gaseous GaCl₃ from the vacuum, eV": {"HSE06": -11.01, "r²SCAN": -10.26, "PBEsol": -10.03}, "standard_deviation_of_their_initial_state_shifts_in_PBEsol_eV": 0.29, "slope_of_the_layer's_initial_state_shifts_along_z_in_PBEsol_eV_per_nm": 0.4, "part of the line that is screening by the other layers, in the continuum model, eV": -0.01}, {"line": "Zn 2p", "layer": "amorphous InGa₃Zn₂O₈", "inner_atoms": 8, "of_which_a_hole_counts_in_the_mean": 3, "shift_eV": "the zero", "Zn 2p₃/₂ binding energy from the valence edge of amorphous InGa₃Zn₂O₈, eV": {"HSE06": 1019.11, "r²SCAN": 1019.8, "PBEsol": 1019.91}, "standard_deviation_of_their_initial_state_shifts_in_PBEsol_eV": 0.27, "slope_of_the_layer's_initial_state_shifts_along_z_in_PBEsol_eV_per_nm": 0.4, "part of the line that is screening by the other layers, in the continuum model, eV": -0.01}, {"line": "O 1s", "layer": "amorphous InGa₃Zn₂O₈", "inner_atoms": 45, "of_which_a_hole_counts_in_the_mean": 3, "shift_eV": "the zero", "O 1s binding energy from the valence edge of amorphous InGa₃Zn₂O₈, eV": {"HSE06": 528.02, "r²SCAN": 528.84, "PBEsol": 529.15}, "standard_deviation_of_their_initial_state_shifts_in_PBEsol_eV": 0.37, "slope_of_the_layer's_initial_state_shifts_along_z_in_PBEsol_eV_per_nm": 0.4, "part of the line that is screening by the other layers, in the continuum model, eV": -0.01}, {"line": "Hf 4f", "layer": "amorphous HfO₂", "inner_atoms": 20, "of_which_a_hole_counts_in_the_mean": 3, "shift_eV": "the zero", "Hf 4f binding energy on a scale that puts the mean O 1s line of the amorphous HfO₂ at 531 eV, less that of gaseous HfF₄ from the vacuum, eV": {"HSE06": -7.89, "r²SCAN": -7.83, "PBEsol": -7.97}, "standard_deviation_of_their_initial_state_shifts_in_PBEsol_eV": 0.17, "slope_of_the_layer's_initial_state_shifts_along_z_in_PBEsol_eV_per_nm": 0.06, "part of the line that is screening by the other layers, in the continuum model, eV": 0.01}, {"line": "O 1s", "layer": "amorphous HfO₂", "inner_atoms": 43, "of_which_a_hole_counts_in_the_mean": 3, "shift_eV": "the zero", "standard_deviation_of_their_initial_state_shifts_in_PBEsol_eV": 0.21, "slope_of_the_layer's_initial_state_shifts_along_z_in_PBEsol_eV_per_nm": 0.06, "part of the line that is screening by the other layers, in the continuum model, eV": 0.01}], "the_same_atoms_in_the_clean_stack": [{"atom": "O234", "place": "3.5 Å into the amorphous InGa₃Zn₂O₈ from interface 2", "bonds_angstrom": {"Ga35": 1.844, "Ga6": 1.92, "Zn54": 1.987}, "bond_angles_degrees": [94, 125, 130], "iao_charge": -0.96, "O 1s shift, eV": {"HSE06": -0.69, "r²SCAN": -0.65, "PBEsol": -0.62}, "parts_of_PBEsol's_shift_eV": {"initial_state": -0.68, "final_state": 0.06}}, {"atom": "Ga35", "place": "2.1 Å into the amorphous InGa₃Zn₂O₈ from interface 2", "bonds_angstrom": {"O234": 1.844, "O238": 1.886, "O134": 1.996, "O103": 2.013, "O62": 2.064}, "iao_charge": 1.01, "Ga 2p shift, eV": {"HSE06": 0.05, "r²SCAN": 0.04, "PBEsol": 0.02}, "parts_of_PBEsol's_shift_eV": {"initial_state": 0.03, "final_state": -0.01}}, {"atom": "Hf149", "place": "1.4 Å into the amorphous HfO₂ from interface 2", "bonds_angstrom": {"O244": 2.039, "O183": 2.06, "O108": 2.07, "O238": 2.096, "O207": 2.116, "O256": 2.21}, "iao_charge": 1.55, "Hf 4f shift, eV": {"HSE06": -0.03, "r²SCAN": -0.04, "PBEsol": -0.05}, "parts_of_PBEsol's_shift_eV": {"initial_state": -0.07, "final_state": 0.02}}, {"atom": "Zn46", "place": "1.0 Å into the amorphous InGa₃Zn₂O₈ from interface 2", "bonds_angstrom": {"O238": 1.988, "O96": 1.99, "O81": 2.013, "O99": 2.02}, "iao_charge": 1.48, "Zn 2p shift, eV": {"HSE06": 0.08, "r²SCAN": 0.09, "PBEsol": 0.08}, "parts_of_PBEsol's_shift_eV": {"initial_state": 0.24, "final_state": -0.16}}], "with_the_defect": [{"charge": "+3", "net_spin_moment_mu_B": 0, "Fermi levels at which our DFT code's HSE06 has it lowest of the charges that stayed at the defect, in eV over the valence edge of amorphous InGa₃Zn₂O₈ where that layer comes nearest, in a gap of 2.86 eV": [0.0, 2.86], "place": "4.2 Å into the amorphous InGa₃Zn₂O₈ from interface 2", "new_bonds_angstrom": {"Ga14–O121": 2.09, "Zn46–O108": 1.94, "Zn49–O215": 2.22, "Zn52–O124": 2.08, "Zn52–O220": 2.07, "Zn54–O96": 1.99, "O62–Hf149": 2.37, "O73–Hf164": 2.48, "O138–Hf148": 2.38, "Hf150–O216": 2.62, "Hf158–O216": 2.69, "Hf178–O242": 2.47, "O234–H261": 0.96}, "broken_bonds_angstrom": {"Ga14–O115": 2.99, "In38–O62": 3.58, "Ga40–O123": 2.96, "Zn49–O98": 3.21, "Zn50–O70": 2.86, "Zn52–O96": 3.39, "Zn54–O234": 3.08, "O98–Hf148": 3.6, "O108–Hf156": 3.83, "Hf166–O194": 3.06, "Hf176–O216": 3.9}, "atoms_with_a_hole": [{"atom": "O234", "which": "bonded to the added H", "place": "3.7 Å into the amorphous InGa₃Zn₂O₈ from interface 2", "bonds_angstrom": {"H261": 0.96, "Ga35": 1.86, "Ga6": 1.992}, "bond_angles_degrees": [111, 115, 132], "iao_charge": -0.71, "O 1s shift, eV": {"HSE06": 2.21, "r²SCAN": 2.18, "PBEsol": 1.96}, "parts_of_PBEsol's_shift_eV": {"initial_state": 1.09, "final_state": 0.87}, "change_eV": {"HSE06": 2.9, "r²SCAN": 2.83, "PBEsol": 2.58}, "parts_of_PBEsol's_change_eV": {"initial_state": 1.77, "final_state": 0.81}}, {"atom": "Ga35", "which": "2.4 Å from the defect's centre", "place": "2.3 Å into the amorphous InGa₃Zn₂O₈ from interface 2", "bonds_angstrom": {"O62": 1.839, "O234": 1.86, "O134": 1.866, "O103": 1.872}, "iao_charge": 1.1, "Ga 2p shift, eV": {"HSE06": 1.22, "r²SCAN": 1.18, "PBEsol": 1.09}, "parts_of_PBEsol's_shift_eV": {"initial_state": 1.11, "final_state": -0.02}, "change_eV": {"HSE06": 1.18, "r²SCAN": 1.14, "PBEsol": 1.07}, "parts_of_PBEsol's_change_eV": {"initial_state": 1.07, "final_state": 0.0}}, {"atom": "Hf149", "which": "5.6 Å from the defect's centre", "place": "1.3 Å into the amorphous HfO₂ from interface 2", "bonds_angstrom": {"O108": 1.984, "O183": 1.992, "O244": 2.03, "O256": 2.153, "O207": 2.183, "O62": 2.373}, "iao_charge": 1.58, "Hf 4f shift, eV": {"HSE06": 0.48, "r²SCAN": 0.43, "PBEsol": 0.38}, "parts_of_PBEsol's_shift_eV": {"initial_state": 0.36, "final_state": 0.02}, "change_eV": {"HSE06": 0.5, "r²SCAN": 0.47, "PBEsol": 0.43}, "parts_of_PBEsol's_change_eV": {"initial_state": 0.43, "final_state": 0.0}}, {"atom": "Zn46", "which": "4.7 Å from the defect's centre", "place": "0.5 Å into the amorphous InGa₃Zn₂O₈ from interface 2", "bonds_angstrom": {"O108": 1.94, "O99": 1.997, "O96": 2.029, "O81": 2.09}, "iao_charge": 1.49, "Zn 2p shift, eV": {"HSE06": 0.45, "r²SCAN": 0.45, "PBEsol": 0.42}, "parts_of_PBEsol's_shift_eV": {"initial_state": 0.47, "final_state": -0.05}, "change_eV": {"HSE06": 0.37, "r²SCAN": 0.36, "PBEsol": 0.34}, "parts_of_PBEsol's_change_eV": {"initial_state": 0.23, "final_state": 0.11}}], "near_atoms_angstrom": {"H261": [0.0, 0.0, 0.0], "O234": [-0.29, -0.71, -0.57], "Ga35": [0.97, -1.07, -1.89], "O245": [0.38, 2.26, 0.85], "Zn54": [0.98, 2.07, -0.93], "O103": [2.08, 0.32, -1.32], "O240": [-2.35, 0.94, -0.09], "Ga6": [-2.22, -1.18, -0.41], "O236": [2.18, 0.27, 1.54], "In25": [-1.45, 1.71, 1.65], "O118": [-2.0, -1.64, 1.39], "Ga17": [1.11, -0.54, 2.81], "O65": [-0.52, 0.26, 3.05], "O81": [-0.55, 2.21, -2.17], "O122": [0.97, -2.23, 2.05], "Ga1": [3.25, -0.05, 0.07], "O134": [1.64, -2.66, -1.17], "Zn46": [0.71, 2.73, -3.75], "Hf149": [0.3, -0.04, -5.56]}, "PBEsol's initial-state changes of the near atoms' lines, with no hole, eV": {"O234 1s": 1.77, "Ga35 2p": 1.07, "O245 1s": 0.78, "Zn54 2p": 0.75, "O103 1s": 1.01, "O240 1s": 0.51, "Ga6 2p": 0.51, "O236 1s": 0.42, "In25 3d": 0.59, "O118 1s": 0.18, "Ga17 2p": 0.58, "O65 1s": 0.51, "O81 1s": 0.26, "O122 1s": 0.61, "Ga1 2p": 0.78, "O134 1s": 0.59}}], "agreement_of_the_functionals_on_the_changes": {"margin": 0.1, "all methods": {"on_each_atom's_sign": {"agree": 4, "disagree": 0}, "on_each_pair's_order": {"agree": 5, "disagree": 0, "too_close_to_tell": 1}}, "r²SCAN against HSE06": {"on_each_atom's_sign": {"agree": 4, "disagree": 0}, "on_each_pair's_order": {"agree": 6, "disagree": 0}, "mean_difference": -0.0375, "mean_absolute_difference_as_percent_of_the_mean_size": 3.0, "mean_absolute_difference_in_changes_between_atoms_as_percent_of_their_mean_size": 2.3}, "PBEsol against HSE06": {"on_each_atom's_sign": {"agree": 4, "disagree": 0}, "on_each_pair's_order": {"agree": 5, "disagree": 0, "too_close_to_tell": 1}, "mean_difference": -0.132, "mean_absolute_difference_as_percent_of_the_mean_size": 10.7, "mean_absolute_difference_in_changes_between_atoms_as_percent_of_their_mean_size": 11.0}}, "median minutes for one hole on 32 CPUs, with each functional starting from the last one's orbitals": {"PBEsol": 9.0, "r²SCAN": 8.3, "HSE06": 97.5}, "run_times": ["single points of the ground state in VASP, in PBEsol, then r²SCAN, then HSE06, 2 runs (260 atoms): 9,254 to 12,648 s each on 32 vCPUs (AMD EPYC).", "single points with a core hole in VASP, in PBEsol, then r²SCAN, then HSE06, 23 runs (260 atoms): 4,574 to 11,007 s each on 32 vCPUs (AMD EPYC, Intel Xeon)."]}